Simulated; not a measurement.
{"step": "Ru(dmpd)2* + O* → Ru(CH3C(CH)CHC(CH2)CH3)(dmpd)* + OH*", "abbreviations": {"dmpd": "2,4-dimethylpentadienyl, C7H11"}, "face": "Ru(10-15)", "about": "Part of a network of reactions for the thermal atomic layer deposition of Ru on itself. The slab was cut from the crystal at rev-vdW-DF2's lattice (a = 2.711, c = 4.276 Å), and is 7.2 Å thick, with its lowest 50% of atoms held. It has narrow (0001) terraces, between steps of both close-packed sorts. In rev-vdW-DF2's tests of this slab with Cl, CO and an adatom, a finer k-mesh than the energies' moved an energy of adsorption by up to 0.01 eV (0.6%), a wider cell (where the site was the same) by 0.01 eV (0.6%), and more held layers by 0.13 eV (7.0%), where the percentages are of those energies' mean size.", "method": "Plane-wave PAW DFT in our DFT code. rev-vdW-DF2 made the structures and vibrations, from starts that learned potentials proposed, and r²SCAN+rVV10, optB88-vdW and RPBE are single points on those structures. optB88-vdW is close kin to rev-vdW-DF2, so their agreement shows little, and RPBE has no dispersion, so it binds large fragments too weakly. A star marks what is adsorbed. Each fragment is alone in its cell on a clean face, where a film that grows is crowded and rough. Energies are electronic, with no zero-point energy unless they say so. The slab is Ru100, with its lowest 50 atoms held, in a cell of 1.69 nm² by 25 Å, with a dipole correction. Its k-mesh is 2×2 shifted for structures and 2×2 shifted for energies, which are extrapolated from a Gaussian smearing of 0.2 eV. Each energy had a search for lower electronic states. rev-vdW-DF2's also tested for a magnet, and the other methods have spin only where it found one. Wavenumbers are with the slab held still, so by the reduced mass the stretch of a bond to one of its atoms is too low, by up to about half where that atom is much the lighter. Reactants and products are each at their lowest found, and apart, from runs that aren't among those timed here. For a metal complex that any cycle doses, a whole silane, H2, O2, O3 and N2O, that is only among the forms in which it lands from the gas. Atoms count as bonded within 1.22 times the sum of their covalent radii plus 0.1 Å, and hollows of different stacking aren't told apart.", "search": "The learned potential PET-MAD began 18 scans and 40 guesses with the bonds half made, and refined the lowest, which it also tried at 24 other places. Another learned potential climbed from 32 copies of the lowest tops. DFT tried 2 of the lowest paths, and a lower one may exist. Moves between sites and conformers are taken to be faster than the step. One calculator jumped between all these structures, which is the likely cause of any warning on its trajectory's energy.", "known_errors": ["Against 15 barriers of small molecules on Ru, Rh, Ir and NiAl, derived from measurements (three are those of functionals that match molecular beams, one of them RPBE), the mean absolute error was 0.41 eV (46% of the mean size) in rev-vdW-DF2, 0.50 (55%) in r²SCAN+rVV10, 0.35 (39%) in optB88-vdW and 0.16 (18%) in RPBE. On average rev-vdW-DF2 put the 7 from the gas 0.56 eV (77%) too low, the 5 splittings on the surface 0.29 eV (31%) too low and the 3 recombinations 0.28 eV (22%) too high. In rev-vdW-DF2, 29 differences between them of over 0.2 eV (0.87 on average) were 58% off, and 86% had the right sign. So rev-vdW-DF2 missed our pass mark (0.2 eV and 25%, with differences under 50% off and 85% right in sign). RPBE met it. Trends between faces are barely tested. No measured case had a halogen, a precursor or a large ligand, or was on Mo or a silicide.", "In all 26 whole reactions that were checked against tabulated enthalpies (of metal halides, carbonyls and RuO₄), all four methods put the way from the gaseous precursor to the film too far uphill, by a mean 1.6 to 1.9 eV a molecule (47% to 57% of the mean size). Their spread doesn't show this error, and how it's shared among the steps is unknown.", "A random 162 steps were searched again on PET-MAD alone, about three times as hard and from another seed. In rev-vdW-DF2 its top was over 0.1 eV lower (about 14% of a typical barrier) in 24, and that much higher in 11. Only 10 of the lower ones were converged saddles that lead to the products, and those were at most 0.5 eV lower.", "As a test of the program alone, VASP made r²SCAN+rVV10 single points on the same structures for 1099 steps of smaller fragments without spin. Its barriers differed from our DFT code's by a mean 0.004 eV (0.6% of their mean size), and by at most 0.03."], "outcome": "The top is a saddle that was converged on DFT's forces, with a negative curvature along its mode. DFT relaxations from its two sides gave the structures before and after it. Those could stop at 0.05 eV/Å, so either may be a shelf and no true minimum.", "top_above_the_reactants_eV": {"rev-vdW-DF2": 1.66, "r²SCAN+rVV10": 1.71, "optB88-vdW": 1.67, "RPBE": 1.6, "range": "0.11 eV, 7% of their mean size (0.05 eV without RPBE)"}, "reaction_energy_eV": {"rev-vdW-DF2": -1.04, "r²SCAN+rVV10": -1.14, "optB88-vdW": -1.1, "RPBE": -1.17, "range": "0.13 eV, 12% of their mean size (0.10 eV without RPBE)", "signs": "agree"}, "rates": {"about": "By transition-state theory, at kT/h over the highest in free energy of the top and the two sides, with no tunnelling, diffusion or count of equivalent paths. Where two fragments meet, a constant is per site, and is to be multiplied by both coverages. The adsorbate's atoms vibrate harmonically on a rigid slab, with imaginary modes and those under 50 cm⁻¹ raised to that, which understates the entropy of what is loosely bound.", "°C": [200, 300, 400], "forward": {"rev-vdW-DF2_zero_point_change_to_the_top_eV": -0.14, "rev-vdW-DF2_prefactor_over_the_top_at_300_°C_per_s": "1.5e+12", "log10_rate_constant_per_s": {"rev-vdW-DF2": [-4.0, -1.2, 0.8], "r²SCAN+rVV10": [-4.6, -1.6, 0.4], "optB88-vdW": [-4.1, -1.3, 0.7], "RPBE": [-3.4, -0.7, 1.3], "range": [1.2, 0.9, 0.9], "range_without_RPBE": [0.6, 0.4, 0.4]}}, "backward": {"rev-vdW-DF2_zero_point_change_to_the_top_eV": -0.16, "rev-vdW-DF2_prefactor_over_the_top_at_300_°C_per_s": "4.0e+11", "log10_rate_constant_per_s": {"rev-vdW-DF2": [-15.4, -10.7, -7.4], "r²SCAN+rVV10": [-17.1, -12.1, -8.6], "optB88-vdW": [-16.2, -11.4, -8.0], "RPBE": [-16.2, -11.4, -8.0], "range": [1.7, 1.4, 1.2], "range_without_RPBE": [1.7, 1.4, 1.2]}}}, "in_rev-vdW-DF2": {"apart": {"Ru(dmpd)2*": "Ru to 5 Ru; C to 1 Ru (×6); H to 1 Ru (×2); C to 2 Ru", "O*": "O to 2 Ru", "Ru(CH3C(CH)CHC(CH2)CH3)(dmpd)*": "Ru to 5 Ru; C to 1 Ru (×7); C to 2 Ru", "OH*": "O to 2 Ru"}, "along_the_path": {"before": {"eV_against_the_top_on_the_structures_mesh": -0.5, "parting_C2–H3_Å": 1.16, "forming_H3–O38_Å": 2.21, "bonded": "Ru to 3 Ru; C to 1 Ru (×4); H to 1 Ru (×3); C to 3 Ru; C to 2 Ru; O to 2 Ru"}, "top": {"eV_against_the_top_on_the_structures_mesh": 0.0, "parting_C2–H3_Å": 1.35, "forming_H3–O38_Å": 1.37, "bonded": "Ru to 4 Ru; C to 1 Ru (×4); C to 3 Ru; H to 1 Ru (×2); C to 2 Ru; O to 2 Ru"}, "after": {"eV_against_the_top_on_the_structures_mesh": -0.86, "parting_C2–H3_Å": 2.53, "forming_H3–O38_Å": 0.98, "bonded": "Ru to 4 Ru; C to 1 Ru (×4); C to 3 Ru; H to 1 Ru (×2); C to 2 Ru; O to 2 Ru"}}, "at_the_top": {"bonds_to_the_slab_Å": {"Ru1–Ru(s)": [2.66, 2.89, 3.06, 3.09], "C2–Ru(s)": [2.15], "C12–Ru(s)": [2.23], "C13–Ru(s)": [2.23, 2.27, 2.49], "H14–Ru(s)": [1.96], "C20–Ru(s)": [2.17], "H21–Ru(s)": [1.95], "C30–Ru(s)": [2.14], "C31–Ru(s)": [2.19, 2.31], "O38–Ru(s)": [1.95, 2.01]}, "own_bonds_Å": {"Ru1–C2": 2.19, "C2–H3": 1.35, "Ru1–C5": 2.17, "C2–C5": 1.45, "C5–C6": 1.51, "Ru1–C10": 2.15, "C5–C10": 1.44, "C10–C12": 1.48, "C12–C13": 1.47, "C13–H14": 1.16, "C12–C16": 1.51, "Ru1–C20": 2.29, "C20–H21": 1.15, "Ru1–C23": 2.17, "C20–C23": 1.44, "C23–C24": 1.5, "Ru1–C28": 2.17, "C23–C28": 1.43, "C28–C30": 1.48, "C30–C31": 1.45, "C30–C34": 1.52}, "bader_charge_e": -1.42, "bader_charges_e": {"Ru1": 0.51, "C2": -0.44, "C5": -0.07, "C6": 0.03, "C10": -0.09, "C12": -0.06, "C13": -0.28, "C16": 0.01, "C20": -0.26, "C23": -0.07, "C24": 0.03, "C28": -0.08, "C30": -0.08, "C31": -0.26, "C34": 0.03, "O38": -0.92}, "work_function_eV": {"clean": 4.87, "with_it": 3.9}, "d_band_centre_of_the_bonded_atoms_when_clean_eV": -1.41, "largest_move_of_a_slab_atom_Å": 0.19, "wavenumbers_cm-1": "1314i 71 75 79 94 125 129 139 145 176 181 193 203 206 225 229 236 247 261 270 275 292 308 333 336 349 365 398 407 418 429 456 467 476 488 507 531 536 545 560 601 639 672 695 747 782 802 856 860 866 888 933 940 958 959 970 975 984 986 994 1011 1017 1022 1043 1060 1083 1102 1165 1169 1184 1216 1226 1230 1264 1289 1294 1325 1333 1336 1348 1351 1357 1358 1366 1406 1408 1413 1416 1422 1428 1438 1447 1450 2371 2397 2631 2770 2871 2884 2908 2912 2924 2930 2931 2956 2957 2964 2975 2977 2983 3001 3002 3036 3057", "structure_Å": "Ru1 0.00 0.00 1.28; C2 -2.17 -0.19 1.49; H3 -3.21 -1.03 1.33; H4 -2.70 0.71 1.83; C5 -1.50 -0.87 2.58; C6 -1.94 -0.54 3.98; H7 -1.30 -1.00 4.74; H8 -2.95 -0.95 4.12; H9 -2.01 0.54 4.17; C10 -0.46 -1.83 2.31; H11 0.19 -1.96 3.18; C12 -0.48 -3.08 1.53; C13 -1.78 -3.76 1.44; H14 -1.68 -4.88 1.75; H15 -2.57 -3.30 2.05; C16 0.74 -3.93 1.82; H17 1.67 -3.45 1.48; H18 0.71 -4.93 1.35; H19 0.82 -4.11 2.92; C20 2.17 0.02 2.01; H21 2.92 0.81 1.61; H22 2.70 -0.88 2.34; C23 1.23 0.52 2.99; C24 1.29 -0.03 4.39; H25 2.15 0.45 4.88; H26 1.47 -1.11 4.42; H27 0.40 0.22 4.98; C28 0.39 1.64 2.65; H29 -0.45 1.79 3.35; C30 0.87 2.90 2.04; C31 -0.20 3.79 1.63; H32 -1.23 3.46 1.83; H33 -0.02 4.87 1.91; C34 2.15 3.49 2.59; H35 3.01 2.81 2.49; H36 2.02 3.72 3.67; H37 2.41 4.43 2.07; O38 -4.41 -1.69 1.40; Ru(s) 0.22 -0.83 -1.48; Ru(s) -2.32 -0.63 -0.61; Ru(s) 0.83 2.64 -0.08; Ru(s) 2.23 0.28 -0.14; Ru(s) -1.09 -3.09 -0.61; Ru(s) -2.37 -5.33 -0.02; Ru(s) -3.67 -2.97 0.04; Ru(s) -0.37 5.08 -0.13; Ru(s) -4.99 -0.43 0.03"}}, "notes": ["Whatever has over nine atoms other than H is in a wider cell than the rest. Each energy is taken against its own cell's clean slab."], "run_times": ["a search for a fragment's poses with the learned potential PET-MAD (137 atoms): 2,494 s on 16 vCPUs (Intel Xeon).", "a search for a step's saddles with the learned potential PET-MAD (138 atoms): 3,219 s on 16 vCPUs (AMD EPYC).", "rev-vdW-DF2 search for a saddle and its ends in our DFT code, with the learned potential PET-MAD choosing the steps, 2 runs (138 atoms): 922 to 9,321 s each on 16 vCPUs (AMD EPYC).", "rev-vdW-DF2 relaxation of a slab in our DFT code (100 atoms): 60 s on 16 vCPUs (AMD EPYC).", "rev-vdW-DF2 single point on a slab in our DFT code, with a search for lower electronic states, 3 runs (100 to 138 atoms): 44 to 1,110 s each on 16 vCPUs (AMD EPYC).", "r²SCAN+rVV10 single point on a slab in our DFT code, with a search for lower electronic states, 2 runs (100 to 138 atoms): 226 to 278 s each on 16 vCPUs (AMD EPYC).", "optB88-vdW single point on a slab in our DFT code, with a search for lower electronic states, 2 runs (100 to 138 atoms): 54 to 149 s each on 16 vCPUs (AMD EPYC, Intel Xeon).", "RPBE single point on a slab in our DFT code, with a search for lower electronic states, 2 runs (100 to 138 atoms): 59 to 67 s each on 16 vCPUs (AMD EPYC, Intel Xeon).", "searches for saddles and their ends with a learned potential, and not DFT (138 atoms): 29 s on one shared H100.", "rev-vdW-DF2 relaxation of a held top in our DFT code, with the learned potential PET-MAD choosing the steps (138 atoms): 177 s on 16 vCPUs (AMD EPYC).", "rev-vdW-DF2 force constants of an adsorbate by finite differences in our DFT code, 7 runs (138 atoms): 1,127 to 5,179 s each on 16 vCPUs (AMD EPYC, Intel Xeon)."]}